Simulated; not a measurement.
{"formula": "Sr3UZr2N6", "space_group": "C2/m", "property": "orbital make-up of the electronic states", "method": {"name": "r²SCAN, with Löwdin's projections of the states", "program": "our DFT code", "known_error": "In our tests on 61 crystals, our DFT code and VASP agreed within 0.05 eV on a centre and 1 point on a share nine times in ten, but another choice of orbitals often changes a share by 10 to 60% of itself, and typically moves a centre by 0.1 eV, or by 0.3 for an early metal's d and 0.7 for a metal's p."}, "notes": ["Our DFT code projects the states on free atoms' orbitals, made orthogonal by Löwdin's method, and our own script averages over energy, so counts and shares are approximate.", "A shell's centre is the mean energy of the middle 80% of its filled states, over all its element's atoms, and its marks are the means around their 10% and 90% points. Its count includes its share of the bonds, so a formally empty shell has one too.", "What a shell has below the lowest energy that is counted, as in the 2s bands of N, O and F, is left out, so its count can be short.", "Energies are from the Fermi level, and states are counted down to −12 eV. A shell may have gaps between its marks, so its centre is a mean and needn't be a level. Weight in a distant band can pull a mark far out, and the centre too.", "In reality the 5f states of U are much changed by spin–orbit coupling and by correlation, which are left out, so their figures are only a rough guide.", "Densities of states are of both spins, and are converged to about 5%, except beside narrow peaks and in dips. Those at the Fermi level are averaged over about 0.1 eV, so beside a steep edge they take in its tail.", "The rest of the states lies in shells that aren't named, such as most elements' outer s, or in no orbital, as between the atoms. Most metals' empty p shells aren't projected on, so their neighbours' counts and shares take in part of that weight.", "The empty d shell of Sr is projected on for the shares, and not for the counts.", "The d shells of Sr and U are wide enough to take in part of the neighbours' states, so their weight in the filled states and at the Fermi level can be too high.", "The remaining notes are on the crystal's structure and ground state.", "A partly filled 5f shell has several states in r²SCAN, and a calculation can end in one that is up to 0.1 eV per atom above the lowest, with another gap and another ranking of the magnetic orders. In our tests, r²SCAN's volumes for metals with moments on uranium ran from 4% too small to 7% too large. In our tests against measurement, r²SCAN bound U₂N₃ too strongly, by 0.12 to 0.15 eV per atom, though it had UN's formation energy right.", "DFT can miss strong correlation in the 5f bands of uranium, so the real states at the Fermi level may be quite different.", "r²SCAN can give a metal moments that are too large, or that the real one lacks, and can choose the wrong order."], "caution": "The crystal's structure or ground state is in some doubt; see the notes after the results.", "values": {"filled_shells": {"U 6d": {"electrons_per_atom": 1.9, "centre_eV": -4.34, "lower_mark_eV": -5.4, "upper_mark_eV": -2.6}, "U 5f": {"electrons_per_atom": 2.7, "centre_eV": -2.15, "lower_mark_eV": -4.0, "upper_mark_eV": -0.7}, "Zr 4d": {"electrons_per_atom": 2.1, "centre_eV": -3.92, "lower_mark_eV": -5.1, "upper_mark_eV": -1.5}, "N 2p": {"electrons_per_atom": 4.2, "centre_eV": -3.62, "lower_mark_eV": -4.9, "upper_mark_eV": -2.4}}, "states_at_the_fermi_level_per_eV_per_atom": 0.22, "mean_states_per_eV_per_atom_in_ranges_from_the_fermi_level": {"−1.5 to 0 eV": 0.11, "−0.3 to 0 eV": 0.16, "0 to 0.3 eV": 0.35, "0 to 1.5 eV": 0.67}, "shares_at_the_fermi_level_percent": {"Sr 4d": 35, "Zr 4d": 30, "U 5f": 21, "N 2p": 7, "U 6d": 4, "the rest": 2}, "states_at_the_fermi_level_per_eV_per_atom_of_its_element": {"Sr 4d": 0.31, "U 6d": 0.12, "U 5f": 0.58, "Zr 4d": 0.41, "N 2p": 0.031}}, "structure": {"cell": {"a": 5.931, "b": 10.267, "c": 6.253, "beta": 108.43}, "sites": [["Sr", "2a", 0, 0, 0], ["Sr", "4g", 0, 0.3308, 0], ["U", "2d", 0, 0.5, 0.5], ["Zr", "4h", 0, 0.1664, 0.5], ["N", "4i", 0.2338, 0, 0.6976], ["N", "8j", 0.2318, 0.334, 0.6976]], "relaxed_in": "r²SCAN", "starting_structure": "a calculated one from the Alexandria database"}, "ground_state": {"method": "r²SCAN", "program": "our DFT code", "energy_above_hull_meV_per_atom": 1, "magnetic_order": "antiferromagnetic", "kind_of_order_is_decided_in_this_method": false}, "notes_on_the_results": {"notes": ["Within 1.5 eV of the Fermi level the density of states, per eV and atom and averaged over about 0.1 eV, is highest (1.20) at +1.15 eV. Unaveraged, it is under 0.002, as in a gap or a very light band, from about −2.03 to −0.93 eV.", "The remaining notes are on the crystal's structure and ground state.", "The ground state's moments on uranium are the spins alone, without the orbital moments that spin–orbit coupling brings. The real moments on uranium, and their order, may be quite different, and in many such metals they vanish.", "The magnetic order is undecided, since the lowest states are too close to rank with confidence."]}, "run_times": {"this_property": ["Our DFT code, r²SCAN single point with density of states, 2 runs (24 atoms, 147 k-points, 1,014-point k-mesh for the density of states, spin-polarised): 6.8 to 7.9 min each on 16 vCPUs (Intel Xeon).", "Of these, the runs added for the analysis of the shells (methods run: r²SCAN) used 2.1 vCPU-hours.", "Of these, the runs added for the analysis of the Fermi level (methods run: r²SCAN) used 1.8 vCPU-hours.", "A calculation may also rest on runs that weren't added for it."]}}